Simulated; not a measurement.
{"formula": "Mg2IrAg", "space_group": "P4/mmm", "property": "plasma frequency and Fermi velocity", "method": {"name": "r²SCAN", "program": "The DFT code and BoltzTraP2 26.3.1", "known_error": "In our tests on 28 metals, its plasma frequencies missed the measured ones by 13% in the median and were mostly too high, most of all in the magnets Fe and FeSn, at 1.7 and 2.6 times the measured."}, "notes": ["BoltzTraP2 interpolated the bands from 720 irreducible k-points. The sums over the Fermi surface are at 300 K, without spin–orbit coupling. The plasma frequency is Drude's, unscreened. All electrons are taken to have one mean free path λ, which isn't calculated. Correlations that make electrons heavier are left out."], "values": {"plasma_frequency_eV": 6.26, "rms_fermi_velocity_1e5_m_per_s": 9.1, "resistivity_times_mean_free_path_1e-16_ohm_m2": 11.7, "lowest_plasma_frequency_eV": 3.7, "highest_plasma_frequency_eV": 7.21, "resistivity_times_mean_free_path_along_best_axis_1e-16_ohm_m2": 8.93, "resistivity_times_mean_free_path_along_worst_axis_1e-16_ohm_m2": 31.7}, "structure": {"cell": {"a": 4.484, "c": 3.176}, "sites": [["Mg", "2e", 0, 0.5, 0.5], ["Ir", "1a", 0, 0, 0], ["Ag", "1c", 0.5, 0.5, 0]], "relaxed_in": "r²SCAN", "starting_structure": "a calculated one from the Open Quantum Materials Database"}, "ground_state": {"method": "r²SCAN", "program": "dft", "energy_above_hull_meV_per_atom": 13, "magnetic_order": "none"}, "notes_on_the_results": {"notes": ["The plasma frequency is 7.21 eV in the ab plane and 3.70 along c, with a root mean square of 6.26. On their own k-mesh, these sums have 0.29 states per eV and atom at the Fermi level.", "The resistivity times λ is 8.93 × 10⁻¹⁶ Ω m² in the ab plane and 31.7 along c, with a harmonic mean of 11.7.", "The remaining notes are on the crystal's structure and ground state.", "The crystal lies 13 meV per atom above another structure of this formula, one from OQMD in space group P4/mmm too but with its atoms arranged differently."]}, "run_times": {"this_property": ["r²SCAN single point with band energies, 5 runs (4 atoms, 648 k-points): from 5 s (bands at 125 k-points) to 25 s (bands at 720 k-points) on 4 vCPUs (Intel Xeon), summing to 79 s.", "BoltzTraP2, band interpolation and Boltzmann transport, 3 runs (4 atoms, 3 bands): from 7 s (125 irreducible k-points) to 13 s (720 irreducible k-points) on 4 vCPUs (AMD EPYC), summing to 27 s.", "Together these used 7.1 vCPU-minutes."]}}